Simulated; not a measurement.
{"material": "amorphous SiO₂/largely crystalline HfO₂ with an oxide layer of 75% Ga and 25% Ge", "family": "dipole layers between amorphous silica and largely crystalline hafnia", "design": {"dopant": "Ge", "codopant": "Ga", "share": 75}, "added_cations_1e14_per_cm2": {"Ga": 5.44, "Ge": 1.81}, "method": "Learned potentials made this structure. NEP89 quenched the two films, and PET-MAD relaxed them, and then, with every mass set to 25 u, melted the middle of the stack at 5000 K, held it at 3200 K for 4.5 ps, cooled it to 1400 K in 9 ps and then to 100 K, and relaxed it. r²SCAN at 500 eV (PAW, Γ point, dipole correction) then relaxed it for up to 12 steps, towards 0.12 eV/Å. Atoms tagged 0 stayed where the potentials put them, and those tagged 2 moved as one body. The undoped stacks' and crystalline oxides' values were calculated beforehand in the DFT code, with the same PAW files. A threshold shift is the vacuum step of a blank, which is the same stack with a layer of HfO₂, less this stack's.", "check_against_measurements": "This method missed its check: for six elements, differences between mean shifts were 0.32 V off, where 0.25 was allowed and predicting no change gives 0.44. That supports a large change's direction, and not its size. The other quantities are unchecked. No measured shift was compared for Ga. No measured shift was compared for Ge.", "limits": "There is no silicon channel, gate metal or fixed charge, and the layer was put at the interface by hand. The potentials have no explicit long-range electrostatics. PET-MAD's energies favour large dipoles more than r²SCAN's do, so it probably exaggerates differences between layers. The slab's free faces can set its gap. The melt's height is fixed by an assumed volume for each oxide, which the added thickness mostly repeats.", "note": "This is one small glass. Its step scatters from glass to glass by 0.6 to 1.2 V, depending on the layer, so only the mean of many is a prediction. A state's shares are as the DFT code divides it among the atoms, and another division would give other shares.", "zero_of_the_shifts": "The blank only adds HfO₂ to HfO₂, which should shift nothing, yet its vacuum step lies 0.26 ± 0.05 V from that of the stack with no layer, for an unknown cause. So the zero of these shifts is unsure by about that much, and those from the blank were mostly more negative than the measured ones.", "threshold_shift_of_all_cells_V": {"mean": 0.175, "standard_error": 0.072, "cells": 128, "mean_from_the_stack_with_no_layer": 0.44}, "r2SCAN": {"vacuum_step_hafnia_less_silica_eV": -2.368, "slab_gap_eV": 4.092, "highest_filled_state_shares": {"Si": 0.04, "O": 0.95, "Hf": 0.0, "Ga": 0.01, "Ge": 0.0}, "lowest_empty_state_shares": {"Si": 0.0, "O": 0.41, "Hf": 0.57, "Ga": 0.01, "Ge": 0.01}, "threshold_shift_V": 0.752, "largest_force_left_eV_per_angstrom": 0.078, "dopants": {"Ga": {"effective_coordination_number": 3.81, "oxygen_bond_angstrom": 1.835, "share_of_its_oxygens_on_Si": 0.26, "share_of_its_oxygens_on_Hf": 0.63}, "Ge": {"effective_coordination_number": 4.48, "oxygen_bond_angstrom": 1.786, "share_of_its_oxygens_on_Si": 0.22, "share_of_its_oxygens_on_Hf": 0.56}}, "Si_O_Si_bridges": 42, "oxygens_on_one_Si": 12, "O_O_bonds": 0}, "structure_from_the_learned_potentials": {"cell_angstrom": [10.5, 10.5, 29.0], "elements": "Si O Si O O O O O O Si O O O O Si Si O Si O Si O O O O Si O Si Si O O Si O O Si Si Si O O O Si O Si O O O Si Si Si Si O O O O O O O O O O O Si Si O O Si O O Si O O O O Hf O O O O O O O O O O O Hf Hf Hf O Hf O O O O O Hf Hf O O Hf O Hf O O O Hf O O O O Hf Hf O O Hf O O O O Hf Hf O O Hf Hf O O Hf O O Hf O O O Hf Hf O O O Hf O Hf O Hf O O O O O O Ga Ga O O O Ga O Ge O O O Ge Ga Ga Ga O", "tags": "111010101100101011100001100001100000100110101101111001101110001000011100111121222112111212221112212122221211222122212111211211122111122112212222111111111111111111111", "positions_angstrom": [[4.603, 9.662, 11.732], [10.03, 1.225, 10.289], [2.026, 8.448, 13.208], [9.895, 1.526, 6.364], [8.043, 1.281, 11.993], [2.95, 8.216, 5.642], [0.898, 9.604, 13.457], [3.954, 6.67, 9.067], [9.517, 3.49, 11.519], [7.584, 10.236, 11.796], [7.539, 0.433, 5.596], [5.524, 9.154, 5.567], [1.449, 7.45, 12.061], [8.316, 4.594, 8.008], [4.814, 5.464, 14.921], [4.426, 3.384, 8.89], [3.399, 2.347, 12.902], [7.325, 4.251, 9.247], [1.92, 2.168, 10.718], [0.412, 2.685, 6.907], [1.203, 8.597, 7.554], [1.874, 0.763, 8.532], [1.94, 2.366, 6.491], [7.802, 5.278, 10.486], [8.436, 4.669, 11.903], [10.326, 4.081, 6.342], [7.068, 9.426, 6.037], [8.041, 10.284, 8.637], [0.317, 2.795, 8.536], [4.966, 8.701, 10.463], [10.268, 4.609, 14.2], [9.375, 7.399, 7.588], [2.1, 6.208, 7.136], [9.219, 7.242, 5.97], [4.06, 9.236, 6.297], [2.875, 1.327, 7.342], [1.155, 4.073, 13.633], [3.12, 4.274, 8.562], [8.546, 5.795, 5.645], [8.824, 2.176, 10.885], [6.076, 9.958, 12.366], [1.636, 7.568, 6.364], [6.365, 5.073, 15.052], [5.764, 4.244, 8.537], [7.659, 2.802, 9.919], [3.423, 2.022, 11.331], [8.265, 1.59, 6.473], [3.96, 8.264, 9.29], [1.364, 7.531, 10.463], [4.41, 2.984, 10.464], [7.627, 10.021, 10.167], [0.289, 7.352, 5.437], [3.415, 0.221, 6.298], [9.337, 5.431, 13.097], [2.49, 8.582, 9.926], [9.588, 9.929, 8.301], [7.165, 4.027, 12.635], [3.952, 0.507, 11.138], [8.649, 9.306, 12.579], [7.849, 1.303, 8.052], [10.303, 8.498, 8.351], [2.657, 5.803, 8.611], [1.55, 6.074, 9.765], [7.112, 9.356, 7.669], [8.732, 4.411, 6.464], [4.313, 8.902, 7.848], [8.168, 8.371, 5.436], [0.927, 1.685, 9.548], [2.118, 7.586, 14.594], [10.456, 8.101, 9.912], [4.19, 2.051, 7.988], [7.878, 3.098, 5.971], [3.078, 8.008, 16.204], [2.388, 3.7, 17.955], [0.172, 5.41, 15.578], [0.851, 6.026, 19.917], [0.74, 4.33, 23.563], [3.894, 2.126, 15.825], [4.242, 4.33, 23.563], [0.742, 9.579, 23.564], [9.494, 1.92, 21.554], [4.223, 3.344, 19.59], [8.028, 6.141, 16.644], [7.742, 9.578, 23.563], [7.842, 10.235, 17.941], [4.13, 4.788, 18.142], [5.928, 7.537, 19.518], [4.243, 9.578, 23.563], [2.579, 7.5, 19.464], [5.993, 9.896, 21.744], [5.99, 1.923, 21.554], [9.493, 9.895, 21.743], [7.665, 8.633, 19.372], [3.902, 4.726, 16.06], [0.764, 4.905, 18.258], [2.491, 8.428, 23.134], [4.239, 7.138, 23.501], [2.652, 6.311, 17.785], [9.493, 3.179, 23.136], [0.632, 0.783, 19.893], [4.242, 5.763, 22.033], [7.744, 4.329, 23.564], [7.744, 7.137, 23.504], [4.244, 1.889, 23.51], [9.546, 7.713, 19.496], [2.492, 4.648, 21.745], [1.996, 0.813, 17.935], [1.942, 8.716, 17.78], [9.493, 4.643, 21.741], [5.992, 3.178, 23.137], [9.493, 8.428, 23.135], [7.786, 0.777, 19.8], [0.742, 7.137, 23.508], [4.244, 0.516, 22.038], [2.486, 7.174, 21.55], [4.211, 6.03, 19.907], [0.743, 1.888, 23.509], [4.188, 0.896, 19.939], [7.551, 4.828, 18.222], [9.383, 2.337, 19.38], [2.494, 1.926, 21.555], [6.136, 0.953, 17.763], [2.848, 3.448, 14.394], [2.492, 3.18, 23.138], [9.201, 1.453, 17.512], [1.261, 2.004, 15.466], [2.474, 2.185, 19.457], [5.994, 4.646, 21.745], [5.993, 7.171, 21.552], [5.856, 2.06, 19.465], [7.826, 6.094, 19.785], [9.346, 8.051, 14.902], [7.601, 3.317, 19.639], [7.744, 0.513, 22.036], [0.742, 5.765, 22.034], [0.671, 3.314, 19.654], [5.897, 3.585, 17.707], [7.742, 1.887, 23.506], [0.744, 0.516, 22.037], [10.226, 6.773, 17.87], [7.744, 5.762, 22.034], [9.496, 7.171, 21.552], [5.992, 8.428, 23.134], [2.493, 9.9, 21.746], [3.996, 4.98, 13.644], [9.421, 4.084, 18.004], [4.298, 8.535, 19.233], [6.893, 2.1, 15.177], [9.282, 0.272, 15.037], [7.325, 3.603, 14.351], [6.556, 7.185, 16.33], [5.824, 6.25, 17.919], [0.86, 8.654, 19.969], [9.777, 9.447, 18.193], [9.663, 6.823, 16.11], [4.879, 7.087, 15.43], [0.935, 9.966, 18.655], [9.254, 3.381, 14.767], [6.88, 8.87, 16.853], [3.509, 9.002, 12.766], [9.699, 9.469, 13.981], [5.627, 2.098, 16.384], [9.901, 1.82, 15.714], [2.567, 0.889, 16.157], [3.34, 9.822, 15.747]]}, "structure_after_r2SCAN": {"cell_angstrom": [10.5, 10.5, 29.0], "elements": "Si O Si O O O O O O Si O O O O Si Si O Si O Si O O O O Si O Si Si O O Si O O Si Si Si O O O Si O Si O O O Si Si Si Si O O O O O O O O O O O Si Si O O Si O O Si O O O O Hf O O O O O O O O O O O Hf Hf Hf O Hf O O O O O Hf Hf O O Hf O Hf O O O Hf O O O O Hf Hf O O Hf O O O O Hf Hf O O Hf Hf O O Hf O O Hf O O O Hf Hf O O O Hf O Hf O Hf O O O O O O Ga Ga O O O Ga O Ge O O O Ge Ga Ga Ga O", "tags": "111010101100101011100001100001100000100110101101111001101110001000011100111121222112111212221112212122221211222122212111211211122111122112212222111111111111111111111", "positions_angstrom": [[4.611, 9.712, 11.719], [10.027, 1.284, 10.325], [2.012, 8.563, 13.144], [9.895, 1.526, 6.364], [8.007, 1.388, 11.984], [2.95, 8.216, 5.642], [0.936, 9.785, 13.313], [3.954, 6.67, 9.067], [9.479, 3.599, 11.508], [7.562, 10.343, 11.763], [7.539, 0.433, 5.596], [5.524, 9.154, 5.567], [1.426, 7.503, 12.065], [8.316, 4.594, 8.008], [4.761, 5.774, 14.734], [4.426, 3.384, 8.89], [3.359, 2.532, 12.873], [7.306, 4.291, 9.218], [1.922, 2.2, 10.702], [0.412, 2.685, 6.907], [1.203, 8.597, 7.554], [1.874, 0.763, 8.532], [1.94, 2.366, 6.491], [7.777, 5.378, 10.395], [8.396, 4.804, 11.811], [10.326, 4.081, 6.342], [7.068, 9.426, 6.037], [8.041, 10.284, 8.637], [0.317, 2.795, 8.536], [4.963, 8.756, 10.448], [10.209, 4.86, 14.083], [9.375, 7.399, 7.588], [2.1, 6.208, 7.136], [9.219, 7.242, 5.97], [4.06, 9.236, 6.297], [2.875, 1.327, 7.342], [1.105, 4.374, 13.501], [3.12, 4.274, 8.562], [8.546, 5.795, 5.645], [8.82, 2.261, 10.878], [6.078, 10.018, 12.364], [1.636, 7.568, 6.364], [6.29, 5.314, 14.906], [5.764, 4.244, 8.537], [7.654, 2.858, 9.907], [3.415, 2.088, 11.331], [8.265, 1.59, 6.473], [3.963, 8.266, 9.286], [1.362, 7.538, 10.459], [4.427, 3.013, 10.464], [7.583, 10.09, 10.155], [0.289, 7.352, 5.437], [3.415, 0.221, 6.298], [9.266, 5.646, 12.973], [2.494, 8.582, 9.927], [9.588, 9.929, 8.301], [7.103, 4.198, 12.53], [3.938, 0.571, 11.195], [8.689, 9.438, 12.474], [7.849, 1.303, 8.052], [10.303, 8.498, 8.351], [2.657, 5.803, 8.611], [1.56, 6.077, 9.778], [7.112, 9.356, 7.669], [8.732, 4.411, 6.464], [4.313, 8.902, 7.848], [8.168, 8.371, 5.436], [0.926, 1.694, 9.546], [2.061, 7.79, 14.586], [10.454, 8.102, 9.91], [4.19, 2.051, 7.988], [7.878, 3.098, 5.971], [3.068, 8.342, 16.112], [2.285, 4.047, 17.77], [0.1, 5.641, 15.488], [0.775, 6.37, 19.736], [0.624, 4.717, 23.375], [3.799, 2.467, 15.722], [4.126, 4.717, 23.375], [0.626, 9.966, 23.376], [9.378, 2.308, 21.366], [4.115, 3.705, 19.407], [7.945, 6.468, 16.468], [7.626, 9.965, 23.375], [7.73, 10.585, 17.75], [4.025, 5.138, 17.952], [5.808, 7.882, 19.315], [4.127, 9.966, 23.375], [2.445, 7.851, 19.275], [5.877, 10.283, 21.556], [5.874, 2.31, 21.366], [9.377, 10.282, 21.555], [7.532, 8.998, 19.179], [3.819, 5.072, 15.878], [0.653, 5.234, 18.076], [2.375, 8.815, 22.946], [4.123, 7.526, 23.313], [2.559, 6.66, 17.601], [9.377, 3.566, 22.948], [0.51, 1.139, 19.709], [4.126, 6.151, 21.845], [7.628, 4.716, 23.376], [7.628, 7.524, 23.316], [4.128, 2.276, 23.323], [9.416, 8.083, 19.313], [2.376, 5.035, 21.557], [1.894, 1.147, 17.763], [1.809, 9.052, 17.601], [9.377, 5.03, 21.553], [5.876, 3.565, 22.949], [9.377, 8.815, 22.947], [7.684, 1.144, 19.626], [0.626, 7.524, 23.32], [4.128, 0.904, 21.85], [2.37, 7.561, 21.362], [4.105, 6.4, 19.725], [0.627, 2.275, 23.321], [4.074, 1.258, 19.757], [7.44, 5.171, 18.048], [9.266, 2.69, 19.196], [2.378, 2.313, 21.368], [6.009, 1.268, 17.618], [2.802, 3.765, 14.249], [2.376, 3.567, 22.95], [9.094, 1.782, 17.335], [1.18, 2.326, 15.321], [2.367, 2.539, 19.262], [5.878, 5.033, 21.558], [5.877, 7.559, 21.364], [5.747, 2.424, 19.282], [7.704, 6.46, 19.604], [9.337, 8.323, 14.779], [7.482, 3.681, 19.474], [7.628, 0.901, 21.848], [0.626, 6.152, 21.846], [0.564, 3.662, 19.469], [5.797, 3.916, 17.534], [7.626, 2.274, 23.318], [0.628, 0.903, 21.849], [10.123, 7.109, 17.729], [7.628, 6.15, 21.846], [9.38, 7.558, 21.364], [5.876, 8.816, 22.946], [2.377, 10.287, 21.558], [3.945, 5.275, 13.458], [9.301, 4.422, 17.847], [4.183, 8.859, 18.924], [6.86, 2.34, 15.097], [9.315, 0.527, 14.861], [7.261, 3.843, 14.25], [6.503, 7.535, 16.122], [5.728, 6.593, 17.726], [0.741, 9.014, 19.804], [9.66, 9.794, 18.019], [9.612, 7.091, 15.965], [4.848, 7.396, 15.234], [0.819, 10.313, 18.476], [9.19, 3.648, 14.649], [6.811, 9.218, 16.642], [3.526, 9.03, 12.741], [9.741, 9.704, 13.84], [5.53, 2.409, 16.231], [9.834, 2.098, 15.556], [2.478, 1.205, 15.98], [3.253, 10.144, 15.575]]}, "run_times": ["melt and quench of 2 cells with the learned potential PET-MAD, 64 runs (165 atoms): 2,608 to 5,691 s each on 4 vCPUs (AMD EPYC, Intel Xeon).", "r²SCAN relaxation, 128 runs (165 atoms): 103 to 816 s each on 16 vCPUs (AMD EPYC, Intel Xeon).", "HSE06 single point, 4 runs (165 atoms): 396 to 759 s each on 16 vCPUs (AMD EPYC)."]}